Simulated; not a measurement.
{"formula": "La2RhPd3As4", "space_group": "P-4m2", "property": "Bader charges", "method": {"name": "r²SCAN, with Bader's analysis of the density", "program": "our DFT code", "known_error": "In our tests on over 100 crystals, our DFT code's and VASP's mean charges of an element differed by 0.01 e in the median, and by about 0.3 e at most, in perchlorates, where our DFT code's match a calculation with all the electrons."}, "notes": ["Sites are numbered by element in the order of the structure's list, and are given only where an element's atoms differ by 0.05 e or more.", "A Bader charge is not an oxidation state: in a salt it's usually smaller, and in an alloy it also counts how the atoms share the space.", "Our own script averages the atoms' charges, and gives any maximum of the density on a bond between two like atoms of a non-metal or metalloid to those atoms.", "Electrons between the atoms, as in an electride, count as an atom's unless the density has a maximum there."], "values": {"mean_charges_e": {"La": 1.64, "Rh": -0.45, "Pd": -0.45, "As": -0.37}, "charges_of_unlike_sites_e": {"Pd1": -0.37, "Pd2": -0.49, "As1": -0.31, "As2": -0.31, "As3": -0.43}, "mean_basin_volumes_Å3": {"La": 21.5, "Rh": 19.2, "Pd": 18.6, "As": 19.1}}, "structure": {"cell": {"a": 4.428, "c": 9.918}, "sites": [["La", "2g", 0, 0.5, 0.2501], ["Rh", "1a", 0, 0, 0], ["Pd", "1b", 0.5, 0.5, 0], ["Pd", "2g", 0, 0.5, 0.6208], ["As", "1c", 0.5, 0.5, 0.5], ["As", "1d", 0, 0, 0.5], ["As", "2g", 0, 0.5, 0.8715]], "relaxed_in": "r²SCAN", "starting_structure": "a calculated one from the Alexandria database"}, "ground_state": {"method": "r²SCAN", "program": "our DFT code", "energy_above_hull_meV_per_atom": 60, "magnetic_order": "none"}, "run_times": {"this_property": ["Our DFT code, r²SCAN single point with Bader charges (10 atoms, 486 k-points): 54 s on 4 vCPUs (AMD EPYC)."]}}